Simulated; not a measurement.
{"formula": "C18H12N4O4", "space_group": "P-1", "property": "refractive index and optical absorption", "method": {"name": "r²SCAN+rVV10 by independent particles, moved to HSE06's gap, without excitons, local fields, phonons or spin–orbit coupling", "program": "dft", "known_error": "In our tests on three crystals of molecules or rare-gas atoms the refractive index was 6 to 9% too high, partly because their relaxed cells are denser than the measured ones."}, "notes": ["Local fields, which are strong in a molecule or a molecular ion, would lower the index most along its bonds, and can halve the birefringence, though they hardly changed a carbonate's.", "The onsets rest on HSE06's gap, which is too narrow in such crystals, and leave out excitons, which lower a real edge and so take back much of that error, or reverse it. In our two tests, that gap lay 0.3 and 0.4 eV above the measured edge of absorption.", "Coordinates of k are in the reciprocal axes of the conventional cell.", "The remaining notes are on the crystal's structure and ground state.", "In a crystal of molecules, the gap in r²SCAN+rVV10 was typically 35 to 45% narrower than by G₀W₀ in our tests."], "structure": {"cell": {"a": 7.238, "b": 8.963, "c": 12.708, "alpha": 100.6, "beta": 93.98, "gamma": 116.46}, "sites": [["C", "2i", 0.1333, -0.0013, 0.2241], ["C", "2i", 0.1415, 0.9046, 0.298], ["C", "2i", 0.2005, 0.1738, 0.2619], ["C", "2i", 0.2103, 0.9779, 0.4091], ["C", "2i", 0.2156, 0.4382, 0.1998], ["C", "2i", 0.2136, 0.8719, 0.4867], ["C", "2i", 0.2263, 0.2666, 0.0794], ["C", "2i", 0.2476, 0.5383, 0.6415], ["C", "2i", 0.2614, 0.5369, 0.0188], ["C", "2i", 0.2626, 0.4764, 0.91], ["C", "2i", 0.2706, 0.2527, 0.3721], ["C", "2i", 0.2732, 0.1543, 0.4447], ["C", "2i", 0.2743, 0.6981, 0.0555], ["C", "2i", 0.2735, 0.5782, 0.8375], ["C", "2i", 0.2839, 0.7963, 0.9814], ["C", "2i", 0.2837, 0.7404, 0.8714], ["C", "2i", 0.2968, 0.8495, 0.7935], ["C", "2i", 0.3508, 0.2053, 0.6413], ["H", "2i", 0.0971, 0.8581, 0.5399], ["H", "2i", 0.0733, 0.9379, 0.1386], ["H", "2i", 0.0903, 0.7684, 0.2694], ["H", "2i", 0.1664, 0.7826, 0.7248], ["H", "2i", 0.1803, 0.7438, 0.4432], ["H", "2i", 0.2564, 0.3527, 0.8809], ["H", "2i", 0.2792, 0.7461, 0.1407], ["H", "2i", 0.294, 0.9665, 0.8337], ["H", "2i", 0.2939, 0.9219, 0.0094], ["H", "2i", 0.3209, 0.3883, 0.4024], ["H", "2i", 0.3656, 0.9287, 0.54], ["H", "2i", 0.4411, 0.8868, 0.759], ["O", "2i", 0.2021, 0.5373, 0.2717], ["O", "2i", 0.2278, 0.1625, 0.0066], ["O", "2i", 0.2249, 0.5466, 0.5512], ["O", "2i", 0.3703, 0.1941, 0.7313], ["N", "2i", 0.1973, 0.2718, 0.1888], ["N", "2i", 0.2483, 0.4343, 0.0911], ["N", "2i", 0.2757, 0.5124, 0.7298], ["N", "2i", 0.3405, 0.2383, 0.5541]], "relaxed_in": "r²SCAN+rVV10", "starting_structure": "a measured one from the Crystallography Open Database"}, "values": {"refractive_index_at_long_wavelengths": 1.87, "electronic_permittivity": 3.49, "refractive_index_at_589_nm": 1.93, "refractive_index_at_589_nm_by_polarisation": {"nearly perpendicular to the bc plane": 1.54, "at 25° from b": 1.94, "at 14° from c": 2.25}, "birefringence_at_long_wavelengths": 0.626, "birefringence_at_589_nm": 0.716, "abbe_number": 17, "onset_of_direct_absorption_at_1_per_μm_eV": 4.07, "onset_above_band_gap_eV": 0.03, "onset_of_direct_absorption_at_10_per_μm_eV": 4.27, "direct_absorption_at_589_nm_per_μm": 0, "efficiency_of_an_ideal_solar_cell_0.5_μm_thick_by_direct_absorption_percent": 0.0}, "ground_state": {"method": "r²SCAN+rVV10", "program": "dft", "energy_above_hull_meV_per_atom": 252, "magnetic_order": "none"}, "notes_on_the_results": {"notes": ["Every transition is moved up by 0.76 eV, which makes the least direct gap 4.07 eV, as in HSE06. The band gap in HSE06 is 4.04 eV, and without phonons nothing is absorbed between the two.", "The transition across r²SCAN+rVV10's least direct gap, at a point near k = (0.28, −0.54, 0.39), is weak: its Kane energy 2|p|²/m is 0.05 eV, as a mean over polarisations. The first transition at that point whose mean Kane energy is 1 eV or more lies 0.37 eV higher.", "Some polarisation reaches 1 per μm at 4.07 eV, and at 4.30 eV all of them do, a spread of 0.23 eV. The first polarisation lies at 33° from c and the last nearly perpendicular to the bc plane, 76° apart.", "Up to 11 eV, the mean ε₂, smoothed by 0.1 eV, has 5 peaks, of which the lowest in energy and the most prominent are 4.3 at 4.5 eV, 5.5 at 5.3 eV, 2.3 at 6.8 eV and 3.9 at 8.0 eV.", "The remaining notes are on the crystal's structure and ground state.", "Its volume ends 7% smaller than in the measured structure from which it began. The calculation leaves out thermal and zero-point expansion."]}, "run_times": {"this_property": ["HSE06 single point with band energies (76 atoms, 12 k-points, bands at 9 k-points): 1.7 min on 32 vCPUs (Intel Xeon).", "r²SCAN+rVV10 single point with independent-particle optics (76 atoms, 24 k-points, 12-point k-mesh for the optics, 305 bands, k·p interpolation between the k-points): 51 s on 16 vCPUs (AMD EPYC).", "r²SCAN+rVV10 single point with independent-particle optics (76 atoms, 24 k-points, 1 k-point for the optics, 105 empty bands): 60 s on 16 vCPUs (Intel Xeon).", "Together these used 85 vCPU-minutes."]}}